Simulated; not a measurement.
{"material": "amorphous Al₀.₆Sc₀.₄O₁.₅ on GaN", "family": "amorphous insulators on GaN and silicon carbide", "design": {"channel": "GaN", "host": "Al", "guest": "Sc", "share": 0.4, "nitrogen": 0}, "what": "one cell of amorphous Al₀.₆Sc₀.₄O₁.₅", "formula": "Al29Sc19O72", "method": "Quenched from the melt with the learned potential PET-MAD, which also gave the vibrations, and relaxed with its cell in r²SCAN (our DFT code). The gap with vibrations is from one snapshot, so its difference from the gap at rest is noisy. A gap is at Γ. It passes over one filled level for every 20 anions, and up to as many empty ones that are spread over fewer than ten atoms. Our DFT code is version 0.2.0, and VASP is version 6.6.1, in our patched build r10. PET-MAD gives forces in two ways, as the gradient of its energy and by a quicker direct prediction, which needn't agree with it. This cell was quenched with the gradient, and the glasses in the method's own check against measurements with the direct forces. The optical permittivity is from r²SCAN in VASP.", "check_against_measurements": {"summary": "Barriers for holes were compared with 18 photoemission values from three groups, mostly of simple oxides on GaN. A change of insulator within one group's values was 0.63 eV off, against 1.03 eV for predicting no change, but among the metal oxides alone it was hardly better than predicting no change. Barriers for electrons failed the same check (1.6 eV off, no better than no change), and oxynitrides, the interface's own dipole and the other properties are unchecked.", "properties": {"barrier for holes": {"bar": "missed, with an error in a change of 0.63 eV, where 0.5 was allowed and predicting no change gives 1.03", "least_change_taken_as_resolved": "0.65 eV"}}, "failed": {"barrier for electrons": "an error in a change of 1.63 eV, against a bar of 0.50 and 1.60 for predicting no change"}}, "known_limit": "Against 12 measured cases on GaN and SiC, ten of this method's conduction edges were within about 0.8 eV, as often high as low. MgO's was about 3 eV too low, and that of an oxide of Al and Ti 1.5 eV too high. So a change in the barrier for electrons between insulators was no better than predicting none.", "caveats": ["By our own rule, a cell is partly crystallised if its cations' strongest Bragg peak is over half a perfect crystal's. Glassy ones have 0.15 to 0.4 of it, and some lie between.", "The hybrid's gaps of these glasses can miss those of real films by about 2 eV either way. Silica's is 9.9 eV against a measured 8.9 (Afanas'ev and Stesmans, 2000), and MgO's barriers on GaN are 2.3 eV for holes and 0.1 for electrons, against a measured 1.2 and 2.8 (Supardan and colleagues, 2019)."], "quench_ps": 14.7, "partly_crystallised": false, "density_g_cm3": 3.344, "optical_permittivity_zz": 3.328, "gap_ev": {"r2scan": 4.696, "hse06": 5.771, "dielectric_dependent_pbe0": 7.005, "dielectric_dependent_pbe0_with_vibrations": 6.682}, "cations": {"Al": {"anions_around": 4.345, "median_bond_angstrom": 1.796}, "Sc": {"anions_around": 6.0, "median_bond_angstrom": 2.111}}, "largest_force_left_ev_angstrom": 0.032, "structure_from_learned_potential": {"lattice_angstrom": [[11.165, 0.0, 0.0], [0.0, 11.165, 0.0], [0.0, 0.0, 11.165]], "sites_fractional": [["O", 0.1798, 0.5822, 0.6563], ["Al", 0.1659, 0.5114, 0.1445], ["Sc", 0.2297, 0.1931, 0.7542], ["Al", 0.0158, 0.8906, 0.8323], ["Sc", 0.6453, 0.693, 0.15], ["O", 0.345, 0.3944, 0.9167], ["O", 0.9109, 0.7845, 0.8945], ["O", 0.1898, 0.9823, 0.4923], ["O", 0.8603, 0.4778, 0.4037], ["Al", 0.1129, 0.7156, 0.3382], ["O", 0.178, 0.3613, 0.2307], ["Al", 0.2122, 0.4439, 0.5849], ["O", 0.3246, 0.5367, 0.1522], ["O", 0.1492, 0.3629, 0.7344], ["Sc", 0.7343, 0.1111, 0.4507], ["Al", 0.7163, 0.4307, 0.339], ["O", 0.1403, 0.6813, 0.0724], ["Al", 0.5723, 0.6835, 0.4328], ["O", 0.9411, 0.3868, 0.187], ["Sc", 0.5773, 0.8823, 0.6254], ["O", 0.2392, 0.1532, 0.9366], ["O", 0.4319, 0.1854, 0.1673], ["O", 0.5385, 0.3127, 0.6414], ["O", 0.548, 0.7278, 0.7251], ["O", 0.7451, 0.8799, 0.7131], ["O", 0.7441, 0.5594, 0.2249], ["Sc", 0.9982, 0.79, 0.0924], ["O", 0.265, 0.7571, 0.2957], ["Sc", 0.7198, 0.3107, 0.6263], ["O", 0.0889, 0.3788, 0.5086], ["O", 0.2436, 0.1977, 0.36], ["O", 0.4469, 0.6286, 0.5199], ["Al", 0.631, 0.5955, 0.7567], ["O", 0.9316, 0.7046, 0.605], ["O", 0.1048, 0.9117, 0.9799], ["O", 0.699, 0.294, 0.4359], ["O", 0.196, 0.011, 0.7405], ["O", 0.6603, 0.8249, 0.9833], ["Al", 0.8633, 0.5131, 0.139], ["Sc", 0.5024, 0.9081, 0.9991], ["O", 0.302, 0.6266, 0.8641], ["O", 0.6264, 0.5273, 0.4285], ["Sc", 0.4109, 0.2177, 0.9806], ["Al", 0.656, 0.4098, 0.063], ["Al", 0.3654, 0.0493, 0.2197], ["Sc", 0.1022, 0.1908, 0.2494], ["Al", 0.8432, 0.8407, 0.5833], ["Al", 0.7518, 0.8067, 0.8563], ["Sc", 0.0198, 0.423, 0.3491], ["O", 0.0248, 0.1448, 0.0769], ["O", 0.9844, 0.224, 0.3751], ["O", 0.4585, 0.3207, 0.3572], ["O", 0.4157, 0.2181, 0.7942], ["Al", 0.9888, 0.3877, 0.7502], ["O", 0.7187, 0.1937, 0.7821], ["O", 0.5456, 0.0793, 0.9607], ["Al", 0.664, 0.1804, 0.9303], ["Al", 0.3711, 0.6821, 0.204], ["O", 0.4062, 0.7335, 0.0558], ["O", 0.5224, 0.8461, 0.4453], ["O", 0.067, 0.1631, 0.6329], ["O", 0.699, 0.4962, 0.6573], ["Al", 0.0908, 0.7086, 0.6365], ["Al", 0.0984, 0.0102, 0.6147], ["O", 0.3836, 0.0063, 0.3722], ["Al", 0.5544, 0.2306, 0.2681], ["Al", 0.8485, 0.8801, 0.2946], ["O", 0.5844, 0.5491, 0.0554], ["O", 0.5147, 0.5139, 0.8175], ["O", 0.9811, 0.7867, 0.2801], ["O", 0.8989, 0.6423, 0.0614], ["Sc", 0.4748, 0.4392, 0.5028], ["O", 0.9177, 0.0112, 0.8909], ["Sc", 0.2407, 0.7691, 0.9507], ["O", 0.4704, 0.9361, 0.1759], ["Al", 0.3308, 0.9288, 0.7478], ["Al", 0.2935, 0.0976, 0.4637], ["O", 0.579, 0.3103, 0.9692], ["Sc", 0.8082, 0.5758, 0.5423], ["Sc", 0.3798, 0.6422, 0.6865], ["O", 0.1411, 0.7499, 0.4893], ["O", 0.2174, 0.0481, 0.168], ["Al", 0.1545, 0.0575, 0.0244], ["O", 0.714, 0.7329, 0.52], ["Al", 0.9807, 0.258, 0.5342], ["Al", 0.8927, 0.619, 0.9029], ["O", 0.5139, 0.6827, 0.275], ["Al", 0.8908, 0.0572, 0.0415], ["O", 0.8374, 0.9368, 0.4453], ["Al", 0.4889, 0.1499, 0.6571], ["O", 0.3576, 0.4473, 0.6618], ["O", 0.6961, 0.8414, 0.2625], ["O", 0.8899, 0.9459, 0.1505], ["O", 0.7506, 0.6457, 0.8415], ["Al", 0.5636, 0.9311, 0.3088], ["O", 0.6089, 0.0806, 0.567], ["O", 0.3339, 0.815, 0.6384], ["Sc", 0.949, 0.314, 0.0166], ["O", 0.1212, 0.7825, 0.7781], ["O", 0.6536, 0.3432, 0.2094], ["O", 0.7916, 0.175, 0.0248], ["O", 0.2967, 0.4483, 0.4463], ["Sc", 0.3122, 0.8361, 0.4587], ["O", 0.8471, 0.1687, 0.5786], ["O", 0.9576, 0.265, 0.8428], ["Al", 0.447, 0.3764, 0.7732], ["O", 0.3393, 0.1669, 0.5928], ["O", 0.4672, 0.9964, 0.7116], ["Al", 0.3026, 0.3429, 0.3317], ["O", 0.3511, 0.8997, 0.8991], ["O", 0.8052, 0.4354, 0.0089], ["O", 0.1028, 0.4389, 0.0146], ["Sc", 0.8824, 0.123, 0.7521], ["O", 0.9892, 0.5258, 0.8249], ["Sc", 0.4239, 0.5511, 0.9839], ["Sc", 0.1848, 0.4891, 0.8617], ["O", 0.0931, 0.5715, 0.2788], ["O", 0.6175, 0.0857, 0.3083], ["O", 0.9695, 0.9371, 0.6702], ["O", 0.898, 0.3784, 0.6265]]}, "structure_after_r2scan": {"lattice_angstrom": [[11.159, 0.087, 0.057], [0.087, 11.119, -0.003], [0.057, -0.003, 11.163]], "sites_fractional": [["O", 0.1773, 0.5805, 0.6592], ["Al", 0.1667, 0.5124, 0.1438], ["Sc", 0.2303, 0.1926, 0.7535], ["Al", 0.0133, 0.8887, 0.8338], ["Sc", 0.6458, 0.6942, 0.1492], ["O", 0.3451, 0.3946, 0.9146], ["O", 0.9101, 0.7821, 0.8969], ["O", 0.1938, 0.9808, 0.4938], ["O", 0.8594, 0.4788, 0.4043], ["Al", 0.1137, 0.7167, 0.3384], ["O", 0.1791, 0.3611, 0.2312], ["Al", 0.2113, 0.443, 0.5854], ["O", 0.3253, 0.5365, 0.151], ["O", 0.1507, 0.3626, 0.734], ["Sc", 0.7362, 0.1124, 0.4483], ["Al", 0.7156, 0.4307, 0.3399], ["O", 0.1393, 0.6789, 0.07], ["Al", 0.5703, 0.684, 0.4317], ["O", 0.9422, 0.3857, 0.1883], ["Sc", 0.5829, 0.8815, 0.6226], ["O", 0.2396, 0.1547, 0.9368], ["O", 0.4311, 0.1865, 0.1655], ["O", 0.5386, 0.312, 0.6396], ["O", 0.5455, 0.7285, 0.7253], ["O", 0.747, 0.8787, 0.7145], ["O", 0.741, 0.5577, 0.2265], ["Sc", 0.9969, 0.79, 0.0921], ["O", 0.2646, 0.7572, 0.295], ["Sc", 0.7202, 0.3111, 0.6268], ["O", 0.0889, 0.3783, 0.5092], ["O", 0.246, 0.1946, 0.3574], ["O", 0.4405, 0.6326, 0.516], ["Al", 0.6302, 0.5965, 0.7584], ["O", 0.9317, 0.7047, 0.6042], ["O", 0.1028, 0.9119, 0.9805], ["O", 0.701, 0.296, 0.4376], ["O", 0.1964, 0.0117, 0.7414], ["O", 0.6601, 0.8239, 0.985], ["Al", 0.8632, 0.5131, 0.1426], ["Sc", 0.5017, 0.9091, 0.9974], ["O", 0.3022, 0.6268, 0.8639], ["O", 0.6236, 0.5278, 0.4297], ["Sc", 0.4098, 0.219, 0.9791], ["Al", 0.6573, 0.4108, 0.0633], ["Al", 0.3652, 0.0509, 0.2192], ["Sc", 0.104, 0.1904, 0.2477], ["Al", 0.8457, 0.8427, 0.584], ["Al", 0.7529, 0.8067, 0.8579], ["Sc", 0.0205, 0.4238, 0.3502], ["O", 0.0245, 0.144, 0.0766], ["O", 0.9869, 0.2243, 0.3754], ["O", 0.4583, 0.3197, 0.3563], ["O", 0.4169, 0.2172, 0.7926], ["Al", 0.9897, 0.3869, 0.7505], ["O", 0.7206, 0.1953, 0.7829], ["O", 0.5462, 0.0802, 0.9576], ["Al", 0.6644, 0.1814, 0.9308], ["Al", 0.3715, 0.6816, 0.2027], ["O", 0.4043, 0.7342, 0.0547], ["O", 0.5217, 0.8457, 0.4459], ["O", 0.0667, 0.163, 0.6341], ["O", 0.6985, 0.4972, 0.6579], ["Al", 0.0903, 0.709, 0.6376], ["Al", 0.1005, 0.0094, 0.6159], ["O", 0.3889, 0.0058, 0.3703], ["Al", 0.5539, 0.2304, 0.264], ["Al", 0.8467, 0.8798, 0.2948], ["O", 0.5853, 0.5515, 0.0533], ["O", 0.5139, 0.5133, 0.8152], ["O", 0.9822, 0.7887, 0.2803], ["O", 0.8956, 0.6435, 0.0658], ["Sc", 0.4727, 0.4396, 0.5007], ["O", 0.9153, 0.0111, 0.891], ["Sc", 0.2409, 0.7705, 0.9511], ["O", 0.4722, 0.9375, 0.1739], ["Al", 0.3317, 0.9282, 0.748], ["Al", 0.2961, 0.0953, 0.4632], ["O", 0.5788, 0.3126, 0.9704], ["Sc", 0.8077, 0.5775, 0.5437], ["Sc", 0.38, 0.6417, 0.6873], ["O", 0.1415, 0.7476, 0.4897], ["O", 0.2187, 0.0465, 0.1659], ["Al", 0.1557, 0.0568, 0.0231], ["O", 0.7117, 0.7348, 0.5219], ["Al", 0.9809, 0.2574, 0.5341], ["Al", 0.8885, 0.615, 0.9079], ["O", 0.513, 0.6837, 0.2737], ["Al", 0.8899, 0.0586, 0.0424], ["O", 0.8372, 0.9363, 0.4459], ["Al", 0.4897, 0.1484, 0.6549], ["O", 0.3574, 0.4479, 0.661], ["O", 0.6951, 0.8408, 0.2648], ["O", 0.8869, 0.9467, 0.151], ["O", 0.7491, 0.6457, 0.8428], ["Al", 0.5603, 0.9336, 0.31], ["O", 0.6116, 0.0786, 0.5665], ["O", 0.3277, 0.8126, 0.6415], ["Sc", 0.9531, 0.3153, 0.0164], ["O", 0.1195, 0.7815, 0.779], ["O", 0.6537, 0.3432, 0.2094], ["O", 0.7899, 0.1774, 0.0264], ["O", 0.295, 0.4477, 0.4462], ["Sc", 0.3146, 0.8286, 0.4613], ["O", 0.8477, 0.1674, 0.5773], ["O", 0.9607, 0.2643, 0.8439], ["Al", 0.4469, 0.3759, 0.7714], ["O", 0.3404, 0.1675, 0.5907], ["O", 0.4662, 0.9941, 0.7076], ["Al", 0.3023, 0.3412, 0.3321], ["O", 0.3495, 0.9029, 0.9001], ["O", 0.8075, 0.4388, 0.0093], ["O", 0.1042, 0.4376, 0.0153], ["Sc", 0.885, 0.1244, 0.7512], ["O", 0.9877, 0.5241, 0.8271], ["Sc", 0.4243, 0.5502, 0.9829], ["Sc", 0.1839, 0.4918, 0.8605], ["O", 0.0926, 0.5726, 0.2785], ["O", 0.6186, 0.087, 0.3074], ["O", 0.9706, 0.9372, 0.6701], ["O", 0.8985, 0.3762, 0.6286]]}, "run_times": ["r²SCAN and HSE06 on the channel's crystal in our DFT code (4 atoms): 11 s on 16 vCPUs (Intel Xeon).", "melt and quench of the insulator on the channel with PET-MAD, 10 runs (302 atoms): 946 to 1,698 s each on 16 vCPUs (AMD EPYC, Intel Xeon).", "r²SCAN relaxation of the stack in our DFT code, 10 runs (392 atoms): 336 to 787 s each on 16 vCPUs (AMD EPYC, Intel Xeon).", "melt, quench and vibrations of the glass with PET-MAD, on its energy's gradient, 6 runs (120 atoms): 4,727 to 6,470 s each on 4 vCPUs (AMD EPYC).", "r²SCAN relaxation of the glass in our DFT code, 6 runs (120 atoms): 96 to 236 s each on 16 vCPUs (AMD EPYC, Intel Xeon).", "levels of the glass in our DFT code, once with HSE06 and twice with dielectric-dependent PBE0, 6 runs (120 atoms): 203 to 585 s each on 16 vCPUs (AMD EPYC, Intel Xeon)."]}